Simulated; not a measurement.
{"formula": "CdTe", "space_group": "F-43m", "property": "a dopant's or impurity's charge states, levels and formation energy", "of": {"defect": "interstitial Cu"}, "series": ["Guests between the atoms in CdTe (F-43m)", "Cu between the atoms in different crystals"], "results": {"r²SCAN+rVV10": {"method": {"name": "r²SCAN+rVV10 supercell at one k-point, searched from several starting structures in PBEsol, corrected for its size, and set against HSE06's band edges, with the energies of the states that are stable or nearly so from a larger supercell of 128 atoms at four k-points", "program": "VASP 6.6.1 for the supercells and the alignment of the band edges, and our DFT code for the host's permittivities, gap in HSE06 and competing phases, with our own scripts for the search, the relaxations and the size correction", "known_error": "As it's run here, against 10 measured levels of interstitials (all in Si or Ge), this method was 0.08 eV off on average, or 7% of the gap (18% at worst), where guessing mid-gap is 27% off. Any that it didn't find in the gap (2) count as at its edge. That passed our mark. The tests of the method as it's run here weren't blind: the calculation, and our rules for which values count, were refined after results on those cases had been seen, though nothing was fitted to them. Formation energies were checked only for 8 interstitial 3d metals in Si, and were 0.43 eV (16%) from measured ones on average, and mostly too low.", "formation_energies": "They are VASP's, all lowered by 0.02 eV, which is our DFT code's difference from it on single points at a charge of +1, each with its own elements. That is because VASP's PAW files here are lighter."}, "values": {"host_band_gap_in_HSE06_eV": 1.57, "stable_charges": [1, 0], "transition_levels": [{"charges": "+1/0", "rests_on": "a hydrogen-like model with r²SCAN's band mass", "above_valence_band_eV": 1.56, "below_conduction_band_eV": 0.01, "kind": "shallow donor"}], "formation_energy_with_fermi_level_at_valence_band_top_eV": {"+1": 0.2, "0": 1.76}, "formation_energy_with_fermi_level_in_mid_gap_eV": 0.98, "growth_for_these_energies": {"favours_the_defect": "most", "chemical_potentials_from_elements_at_0_K_eV": {"Cu": 0.0}, "in_equilibrium_with": ["elemental Cu"]}}, "bader_charges": {"method": "Bader's partition of r²SCAN+rVV10's density in our DFT code, on VASP's structures and spins, in units of e. They are usually much smaller than formal charges.", "by_the_cell's_charge": {"+1": {"guest": 0.23, "nearest_neighbours": [{"element": "Cd", "count": 3, "mean_charge": 0.61, "in_the_perfect_crystal": 0.61}, {"element": "Te", "count": 3, "mean_charge": -0.6, "in_the_perfect_crystal": -0.61}]}}}, "second_code": {"method": "Our DFT code repeated the stable states in r²SCAN+rVV10 as single points on VASP's structures and spins, with its own PAW files and its own energies of the elements. It then searched each for a lower electronic state, with the spin free and the atoms held. The structures, the band edges, any change in a larger supercell and any hydrogen-like estimate are taken from the first calculation, so those aren't checked.", "formation_energy_from_the_elements_in_mid_gap": {"VASP_eV": 1.0, "dft_eV": 0.98, "difference_as_percent": -2.1}, "search_by_charge": {"+1": "It found no state more than 0.05 eV lower."}}}, "HSE06": {"method": {"name": "HSE06 supercell at one k-point, with the atoms relaxed from where r²SCAN+rVV10 left them after a search in PBEsol, and corrected for its size, with r²SCAN+rVV10's changes of energy in a larger supercell of 128 atoms at four k-points", "program": "Our DFT code, after the semilocal runs in VASP 6.6.1, with our own scripts for the search, the relaxations and the size correction", "known_error": "As it's run here, against 9 measured levels of interstitials (all in Si or Ge), this method was 0.13 eV off on average, or 12% of the gap (28% at worst), where guessing mid-gap is 26% off. Any that it didn't find in the gap (2) count as at its edge. That missed our pass mark, since it lacked over a fifth of the levels. It gave no value for 1 more. The tests of the method as it's run here weren't blind: the calculation, and our rules for which values count, were refined after results on those cases had been seen, though nothing was fitted to them."}, "values": {"host_band_gap_eV": 1.58, "stable_charges": [1, 0], "transition_levels": [{"charges": "+1/0", "rests_on": "a hydrogen-like model with r²SCAN's band mass", "above_valence_band_eV": 1.56, "below_conduction_band_eV": 0.01, "kind": "shallow donor"}]}}, "DD-RSH-CAM": {"method": {"name": "DD-RSH-CAM supercell at one k-point, with the atoms relaxed from where r²SCAN+rVV10 left them after a search in PBEsol, and corrected for its size, with r²SCAN+rVV10's changes of energy in a larger supercell of 128 atoms at four k-points", "program": "Our DFT code, after the semilocal runs in VASP 6.6.1, with our own scripts for the search, the relaxations and the size correction", "known_error": "As it's run here, against 9 measured levels of interstitials (all in Si or Ge), this method was 0.23 eV off on average, or 20% of the gap (54% at worst), and mostly too high, where guessing mid-gap is 26% off. Any that it didn't find in the gap (2) count as at its edge. That missed our pass mark, since it lacked over a fifth of the levels. It gave no value for 1 more. The tests of the method as it's run here weren't blind: the calculation, and our rules for which values count, were refined after results on those cases had been seen, though nothing was fitted to them."}, "values": {"host_band_gap_eV": 1.96, "stable_charges": [1, 0], "transition_levels": [{"charges": "+1/0", "rests_on": "a hydrogen-like model with r²SCAN's band mass", "above_valence_band_eV": 1.95, "below_conduction_band_eV": 0.01, "kind": "shallow donor"}]}}}, "agreement": "The functionals r²SCAN+rVV10, HSE06 and DD-RSH-CAM agree that this defect can turn positive (a donor level), and that it is stable at a charge of +1 and 0. A level counts here however deep it is, and needn't dope the crystal. The one level that can be compared is (+1/0): r²SCAN+rVV10, HSE06 and DD-RSH-CAM make it shallow by the same hydrogen-like model, and differ by under 1% of the gap. These results aren't independent: the hybrids start from r²SCAN+rVV10's structures and spins, or from each other's, and try no other charge, and r²SCAN+rVV10 takes HSE06's band edges.", "formation_energy_from_the_elements_in_mid_gap": {"about": "The guest comes from its element at 0 K, and any atom that it replaces returns to its own, so no compound limits their chemical potentials. The Fermi level is in the middle of HSE06's gap, and each method has its own lowest charge there. The elements have r²SCAN's structures and magnetic orders in each method, but for weak moments and moves worth under 0.05 eV, and any change that r²SCAN found in a larger supercell is added in each. Unless it's noted otherwise, the r²SCAN and rev-vdW-DF2 values are VASP's, shifted by our DFT code's difference from it on single points in r²SCAN. The HSE06 value comes from the same code and supercells as its levels, with no dispersion forces. The rev-vdW-DF2 value comes from single points in VASP on r²SCAN's structures and spins, at each charge within 0.5 eV of the lowest in r²SCAN. HSE06's and rev-vdW-DF2's formation energies haven't been checked against measurements.", "r²SCAN+rVV10": {"program": "VASP, shifted towards our DFT code", "charge": 1, "energy_eV": 0.98}, "HSE06": {"program": "our DFT code", "charge": 1, "energy_eV": 0.68, "by_charge_with_fermi_level_at_valence_band_top_eV": {"+1": -0.11}}, "rev-vdW-DF2": {"program": "VASP, shifted towards our DFT code", "charge": 1, "energy_eV": 0.94}, "agreement": {"on_the_sign": "they agree", "spread_eV": 0.3, "spread_as_percent_of_the_mean_size": 35}}, "explaining_quantities": {"about": "These are for the first supercell, and the charges that came out stable, except those whose energy is only an estimate. Each functional relaxes from the last one's structure, and stops once it's predicted to gain under 8 meV more (16 in r²SCAN, after its first step), so distances may be a few hundredths of an Å off its own minimum, or still the last one's. One k-point can split bonds that should be equal, by as much as 6% for a soft centre in a narrow gap, and so a splitting of that size doesn't show a real distortion. A guest's move off its site may be false too. Orbitals are Kohn–Sham ones at the supercell's one k-point, which misses the band edges, and count from that functional's own valence-band top with no correction for the cell's charge, so they aren't transition levels. The nearest atoms needn't all be bonded.", "host_band_edges_on_r²SCAN+rVV10's_structure_with_the_mean_potentials_aligned": {"r²SCAN+rVV10": {"valence_band_top_eV": 0.0, "conduction_band_bottom_eV": 1.17}, "HSE06": {"valence_band_top_eV": -0.25, "conduction_band_bottom_eV": 1.32}}, "host_static_permittivity_in_r²SCAN_principal_values": [10.4, 10.4, 10.4], "r²SCAN+rVV10": {"moments_and_shares": "within VASP's atomic spheres", "by_charge": {"+1": {"no_atom_moved_in_this_functional": true, "nearest_atoms_Å": {"Te": [2.63, 2.64, 2.65], "Cd": [2.86, 2.86, 2.88]}, "largest_move_of_a_host_atom_Å": 0.13, "the_cell's_moment_μB": 0, "highest_filled_orbital": {"eV": -0.08, "percent_on_the_guest": 3}, "lowest_empty_orbital": {"eV": 2.01, "percent_on_the_guest": 4}}}}, "HSE06": {"moments_and_shares": "Hirshfeld's and Voronoi's, in our DFT code", "by_charge": {"+1": {"nearest_atoms_Å": {"Te": [2.64, 2.65, 2.66], "Cd": [2.88, 2.88, 2.9]}, "largest_move_of_a_host_atom_Å": 0.13, "the_cell's_moment_μB": 0, "highest_filled_orbital": {"eV": -0.12, "percent_on_the_guest": 1}, "lowest_empty_orbital": {"eV": 2.47, "percent_on_the_guest": 4}}}}, "DD-RSH-CAM": {"moments_and_shares": "Hirshfeld's and Voronoi's, in our DFT code", "by_charge": {"+1": {"nearest_atoms_Å": {"Te": [2.65, 2.66, 2.67], "Cd": [2.9, 2.9, 2.91]}, "largest_move_of_a_host_atom_Å": 0.13, "the_cell's_moment_μB": 0, "highest_filled_orbital": {"eV": -0.13, "percent_on_the_guest": 0}, "lowest_empty_orbital": {"eV": 2.86, "percent_on_the_guest": 4}}}}}, "structure": {"host": {"relaxed_in": "r²SCAN+rVV10", "relaxed_by": "our DFT code", "cell": {"a": 6.517}, "sites": [["Cd", "4a", 0, 0, 0], ["Te", "4c", 0.25, 0.25, 0.25]], "starting_structure": "a measured one from the Crystallography Open Database"}, "defect_in_r²SCAN+rVV10": {"supercell_vectors_Å": [[9.775, 0.0, -9.775], [0.0, 9.775, -9.775], [9.775, 9.775, 0.0]], "the_16_nearest_atoms_from_the_guest_by_charge_Å": {"+1": [["Te", 0.95, 2.26, -0.95], ["Te", 0.92, -0.96, 2.27], ["Te", -2.29, -0.95, -0.94], ["Cd", -0.65, 0.66, -2.7], ["Cd", 2.71, 0.65, 0.66], ["Cd", -0.68, -2.72, 0.66], ["Te", -2.32, 2.29, 2.31], ["Cd", -0.7, 3.92, 0.7], ["Cd", -0.71, 0.69, 3.95], ["Cd", -3.96, 0.7, 0.69], ["Te", 4.24, -1.02, -0.98], ["Te", 0.97, -1.01, -4.25], ["Te", 0.97, -4.27, -0.99], ["Cd", 2.59, -2.62, -2.6], ["Te", 4.23, 2.28, 2.32], ["Te", -2.31, 2.28, -4.24]]}}}, "notes": {"on all the methods": ["Charges from +3 to −1 were calculated, in a supercell of 54 atoms whose images lie 13.8 Å apart. There, at one mean-value k-point, away from Γ, VASP relaxed 45 defect structures with PBEsol, and then, with r²SCAN+rVV10, the best at each charge that the defect held. A relaxation stops, often at its first step in the second functional, once it is predicted to gain under 4 meV more in the first or 8 meV in the second (16 after its first step), and that gain is counted. One that runs out of steps may have up to 50 meV left. The size correction (after Kumagai and Oba) uses a static permittivity of 10.4. Of the structures in PBEsol, 24 began from random places, at a charge of +1. An earlier best structure at each such charge was also relaxed further in PBEsol, towards a tolerance of 0.2 meV. Where PBEsol left other forms near the best there, the lowest few were relaxed in r²SCAN+rVV10 too. Last, six in PBEsol began from the best structure of a nearby charge. That stage found no clearly lower state that is counted. Since the first supercell's size can decide between close structures, one more of them, at a charge of +1, was relaxed in r²SCAN+rVV10 in a larger one too. No clearly lower state came of that.", "Only its likeliest places and some random ones were calculated, so a lower one may have been missed.", "A guest that takes a host atom's site, and leaves that atom between the others, can count as this defect too, but the search often misses such forms. The values aren't compared with those of the two as separate defects, which may cost less.", "Only the nearest neighbours are listed, so longer bonds may be left out.", "Every value leaves out spin–orbit coupling, which in r²SCAN+rVV10 narrows the host's gap by 0.26 eV (22%).", "The host was relaxed with its symmetry kept. On a coarser k-mesh that both codes took, VASP's gap with the supercell's PAW files differs from our DFT code's in HSE06 by −0.092 eV (−5.8%), and in DD-RSH-CAM by −0.060 eV (−3.1%). The conduction-band bottom is set by our DFT code's gap, so depths below it from VASP's cells would change by as much against VASP's own.", "DD-RSH-CAM's share of exact exchange comes from the electronic permittivity in r²SCAN, and wasn't made self-consistent. Fitted to the screening in the random-phase approximation on r²SCAN's bands, its inverse range is 1.14 Å⁻¹.", "The search can still miss a lower structure. In 91 settled defects of a random sample, twelve further random starting structures at each charge that they held lowered the least energy at some Fermi level by over 0.1 eV in 11, in r²SCAN's first supercell. The median of those falls was 0.4 eV (17% of the gap), and the largest 1.9 eV. Counting unstable charges too, 27 of 424 states fell by over 0.1 eV. This record's search had one more round than was tested there, and how often that still misses a structure wasn't measured.", "To scale any error here, 0.1 eV is 6.3% of this crystal's gap in HSE06. The tests and other runs of ours that the methods' notes cite mostly used earlier builds of the programs."], "on r²SCAN+rVV10": ["Aligned by the mean electrostatic potential, HSE06's valence-band top lies 0.25 eV below r²SCAN+rVV10's, and its conduction-band bottom 0.15 eV above r²SCAN+rVV10's, whose gap is 1.17 eV with the supercell's settings. Unless it is said below, a deep level stays put while those edges move, so its depth changes by that edge's shift.", "With r²SCAN+rVV10, VASP also relaxed the states that are stable or nearly so in a larger supercell, of 128 atoms whose images lie 18.4 Å apart, and corrected them likewise. That changed their energies by +0.02 eV at +1. In that cell they and the perfect crystal were last relaxed with four k-points in place of one, which by itself changed their energies by up to 0.01 eV. The results include those changes, while the structures are the first cell's. Any other charge takes the change of the nearest one that was repeated. Counting from the valence-band top, the first cell alone gave (+1/0) shallow, about 0.013 eV from the conduction-band bottom by a hydrogen-like model.", "The level (+1/0) is shallow: no deeper state of its electron was found by a search that began in PBEsol, and a hydrogen-like model with a calculated band mass of 0.11 free-electron masses binds it by roughly 0.013 eV.", "At a charge of +1, it has 3 Te at 2.64 Å and 3 Cd at 2.87 Å.", "Where Cu has a partly filled d or f shell, its levels are less sure, since r²SCAN misplaces such a shell.", "With the Fermi level at the valence-band top, the formation energy is 4.19 eV at a charge of −1. By these runs that charge is never stable, and in a larger cell the defect may not keep it.", "The chemical potentials rest on energies at 0 K in r²SCAN+rVV10, by our DFT code, of the elements, the host and any competing phases, each relaxed within its symmetry and searched for lower magnetic states in small cells. Those phases were picked from lists of known and predicted crystals by earlier calculations and learned potentials' estimates, so one may have been missed. Unmeasured cells that seem to be only the host with a little of the guest weren't counted."], "on HSE06": ["Our DFT code then relaxed the perfect cell and four of the defect's structures in HSE06, on the same lattice but without dispersion forces. The perfect cell's atoms hardly moved. The valence-band top is the perfect cell's highest level, moved by HSE06's step from its k-point to the true top, and the gap of 1.6 eV is HSE06's by our DFT code.", "At each structure's end our DFT code searched for a lower electronic state, with the net spin free. The atoms were held in that search, so it can miss a state that is lower only once they have moved. For the states that count it found none more than 0.03 eV lower.", "With r²SCAN+rVV10, VASP also relaxed the states that are stable or nearly so in a larger supercell, of 128 atoms whose images lie 18.4 Å apart, and corrected them likewise. That changed their energies by +0.02 eV at +1. In that cell they and the perfect crystal were last relaxed with four k-points in place of one, which by itself changed their energies by up to 0.01 eV. HSE06 wasn't run in that cell, and its energies at those charges are given the same changes. Any other charge takes the change of the nearest one that was repeated.", "As the Fermi level rises through the gap, the defect's charge goes from +1 to 0. (+1/0) is shallow: no deeper state of its electron was found, and a hydrogen-like model with a calculated band mass of 0.11 free-electron masses binds it by roughly 0.013 eV. No negative state was found to be stable in the gap.", "Counting from the valence-band top, the study from r²SCAN+rVV10's energies, in the same gap, has (+1/0) shallow, about 0.013 eV from the conduction-band bottom by a hydrogen-like model.", "At a charge of +1, it has 3 Te at 2.65 Å and 3 Cd at 2.89 Å.", "The defect's own relaxation in HSE06 gained 0.01 eV at +1, 0.01 eV at 0 and 0.01 eV at −1.", "Where Cu has a partly filled d or f shell, its levels are less sure, since its starting structures and spins come from semilocal functionals, and a hybrid too can misplace such a shell.", "These further numbers aren't settled. Another state at a charge of 0 isn't counted, since a carrier has a wide orbital, which in so small a cell gains too much by exchange with itself. If it is counted, then by HSE06's own states, at +1, 0 and −1, (+1/0) lies 0.70 eV inside the conduction band. The energy of so spread an electron depends on the cell. At its one k-point, the perfect crystal's lowest empty level lies 0.98 eV above the conduction-band bottom, and the electron gains up to 0.07 eV by exchange with itself.", "A shallow level's depth isn't the hybrid's own, since the model takes the mass and permittivity that the study in r²SCAN used."], "on DD-RSH-CAM": ["Our DFT code then relaxed the perfect cell and four of the defect's structures in DD-RSH-CAM, on the same lattice but without dispersion forces. The perfect cell's atoms hardly moved. The valence-band top is the perfect cell's highest level, moved by DD-RSH-CAM's step from its k-point to the true top, and the gap of 2.0 eV is DD-RSH-CAM's by our DFT code. DD-RSH-CAM's share of exact exchange falls from 100% at short range to 13% at long range, which is the inverse of the crystal's electronic permittivity, and is half way between at 0.4 Å.", "At each structure's end our DFT code searched for a lower electronic state, with the net spin free. The atoms were held in that search, so it can miss a state that is lower only once they have moved. For the states that count it found none more than 0.03 eV lower.", "With r²SCAN+rVV10, VASP also relaxed the states that are stable or nearly so in a larger supercell, of 128 atoms whose images lie 18.4 Å apart, and corrected them likewise. That changed their energies by +0.02 eV at +1. In that cell they and the perfect crystal were last relaxed with four k-points in place of one, which by itself changed their energies by up to 0.01 eV. DD-RSH-CAM wasn't run in that cell, and its energies at those charges are given the same changes. Any other charge takes the change of the nearest one that was repeated.", "As the Fermi level rises through the gap, the defect's charge goes from +1 to 0. (+1/0) is shallow: no deeper state of its electron was found, and a hydrogen-like model with a calculated band mass of 0.11 free-electron masses binds it by roughly 0.013 eV. No negative state was found to be stable in the gap.", "Counting from the valence-band top, the study from r²SCAN+rVV10's energies, in HSE06's gap of 1.6 eV, has (+1/0) shallow, about 0.013 eV from the conduction-band bottom by a hydrogen-like model.", "At a charge of +1, it has 3 Te at 2.66 Å and 3 Cd at 2.90 Å.", "The defect's own relaxation in DD-RSH-CAM gained 0.03 eV at +1, 0.02 eV at 0 and 0.02 eV at −1.", "Where Cu has a partly filled d or f shell, its levels are less sure, since its starting structures and spins come from semilocal functionals, and a hybrid too can misplace such a shell.", "These further numbers aren't settled. Another state at a charge of 0 isn't counted, since a carrier has a wide orbital, which in so small a cell gains too much by exchange with itself. If it is counted, then by DD-RSH-CAM's own states, at +1, 0 and −1, (+1/0) lies 0.59 eV inside the conduction band. The energy of so spread an electron depends on the cell. At its one k-point, the perfect crystal's lowest empty level lies 0.98 eV above the conduction-band bottom, and the electron gains up to 0.20 eV by exchange with itself.", "A shallow level's depth isn't the hybrid's own, since the model takes the mass and permittivity that the study in r²SCAN used."]}, "run_times": ["HSE06 single point, with a search for lower states, in our DFT code (54 atoms): 20 s on one H200.", "HSE06 relaxation, with a search for lower states, in our DFT code (54 atoms): 15 s on one H200.", "HSE06 band edges of the host in our DFT code (2 atoms): 6 s on 16 vCPUs (AMD EPYC).", "HSE06 relaxation, with a search for lower states, in our DFT code, 4 runs (55 atoms): 640 to 1,096 s each on 8 vCPUs (Intel Xeon).", "DD-RSH-CAM single point, with a search for lower states, in our DFT code (54 atoms): 27 s on one H200.", "DD-RSH-CAM relaxation, with a search for lower states, in our DFT code (54 atoms): 17 s on one H200.", "DD-RSH-CAM band edges of the host in our DFT code (2 atoms): 8 s on 16 vCPUs (AMD EPYC).", "DD-RSH-CAM relaxation, with a search for lower states, in our DFT code, 4 runs (55 atoms): 744 to 3,502 s each on 8 vCPUs (AMD EPYC, Intel Xeon).", "HSE06 single point of a reference in our DFT code (1 atoms): 14 s on 8 vCPUs (AMD EPYC).", "r²SCAN+rVV10 single point, with a search for lower states, in our DFT code, 2 runs (54 to 55 atoms): 64 to 69 s each on 8 vCPUs (AMD EPYC).", "r²SCAN+rVV10 single point of a reference in our DFT code (1 atoms): 3 s on 8 vCPUs (AMD EPYC)."]}